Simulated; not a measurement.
{"formula": "Ti2Cu2GeSiAs2", "space_group": "P-4m2", "property": "electric field gradients and quadrupole couplings", "method": {"name": "r²SCAN", "program": "dft", "known_error": "In our tests on 74 crystals, 83 quadrupole couplings of various elements lay typically 10% from the measured ones, and within 25% four times in five, though small ones can be far off."}, "notes": ["The gradients are for atoms at rest. Vzz is the tensor's principal value of largest size. A coupling is the size of eQVzz/h, for the isotope's tabulated quadrupole moment Q (Stone, IAEA, INDC(NDS)-0833, 2021). A site's number counts its element's sites in the structure's order."], "caution": "Some of these results are doubtful; see the notes after them.", "values": {"sites": {"Ti": {"Vzz_1e21_V_per_m2": -0.26, "asymmetry": 0.55, "isotope": "49Ti", "quadrupole_coupling_size_MHz": 1.53, "highest_NQR_line_MHz": 0.318}, "Cu1": {"Vzz_1e21_V_per_m2": 2.22, "asymmetry": 0.0, "Vzz_axis": "along c", "isotope": "63Cu", "quadrupole_coupling_size_MHz": 11.8, "highest_NQR_line_MHz": 5.9}, "Cu2": {"Vzz_1e21_V_per_m2": 2.23, "asymmetry": 0.0, "Vzz_axis": "along c", "isotope": "63Cu", "quadrupole_coupling_size_MHz": 11.9, "highest_NQR_line_MHz": 5.94}, "Ge": {"Vzz_1e21_V_per_m2": -9.28, "asymmetry": 0.0, "isotope": "73Ge", "quadrupole_coupling_size_MHz": 44.0, "highest_NQR_line_MHz": 7.33}, "Si": {"Vzz_1e21_V_per_m2": -4.36, "asymmetry": 0.0}, "As": {"Vzz_1e21_V_per_m2": 10.6, "asymmetry": 0.01, "isotope": "75As", "quadrupole_coupling_size_MHz": 80.0, "highest_NQR_line_MHz": 40.0}}}, "structure": {"cell": {"a": 3.566, "c": 9.344}, "sites": [["Ti", "2g", 0, 0.5, 0.282], ["Cu", "1a", 0, 0, 0], ["Cu", "1b", 0.5, 0.5, 0], ["Ge", "1c", 0.5, 0.5, 0.5], ["Si", "1d", 0, 0, 0.5], ["As", "2g", 0, 0.5, 0.8129]], "relaxed_in": "r²SCAN", "starting_structure": "a calculated one from the Open Quantum Materials Database"}, "ground_state": {"method": "r²SCAN", "program": "dft", "energy_above_hull_meV_per_atom": 75, "magnetic_order": "none"}, "notes_on_the_results": {"notes": ["By Löwdin's projections, Cu1's d orbitals hold 9.75 electrons, and dxy + dx²−y² − (dxz + dyz)/2 − dz² is +0.02, with z along the axis of Vzz; Cu2's d orbitals hold 9.75 electrons, and dxy + dx²−y² − (dxz + dyz)/2 − dz² is +0.02, with z along the axis of Vzz. These counts move charge from anions to cations, so they compare only between sites with like neighbours, and to about 0.03 electron. A positive imbalance makes Vzz more positive, but uneven p orbitals, which aren't counted, often outweigh it.", "At Ti, Ge, Si and As, a coarser mesh of k-points may change the gradient by up to a quarter, or by 0.04 × 10²¹ V/m² where it is small."]}, "run_times": {"this_property": ["r²SCAN single point with electric field gradients (8 atoms, 3,380 k-points): 33 s on 16 vCPUs (Intel Xeon).", "r²SCAN single point with electric field gradients (8 atoms, 1,568 k-points): 35 s on 4 vCPUs (AMD EPYC).", "r²SCAN single point (8 atoms, 726 k-points): 30 s on 4 vCPUs (AMD EPYC).", "Together these used 13 vCPU-minutes."]}}